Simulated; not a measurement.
{"material": "amorphous SiO₂/largely crystalline HfO₂ with an oxide layer of 75% Pr and 25% P", "family": "dipole layers between amorphous silica and largely crystalline hafnia", "design": {"dopant": "Pr", "codopant": "P", "share": 25}, "added_cations_1e14_per_cm2": {"P": 1.81, "Pr": 5.44}, "method": "Learned potentials made this structure. NEP89 quenched the two films, and PET-MAD relaxed them, and then, with every mass set to 25 u, melted the middle of the stack at 5000 K, held it at 3200 K for 4.5 ps, cooled it to 1400 K in 9 ps and then to 100 K, and relaxed it. r²SCAN in our DFT code at 500 eV (PAW, Γ point, dipole correction) then relaxed it for up to 12 steps, towards 0.12 eV/Å. Atoms tagged 0 stayed where the potentials put them, and those tagged 2 moved as one body. The undoped stacks' and crystalline oxides' values were calculated beforehand in our DFT code, with the same PAW files. A threshold shift is the vacuum step of a blank, which is the same stack with a layer of HfO₂, less this stack's. The learned potential is poor for open 4f shells, so it melted La in place of Pr, and only the DFT relaxation tells the two apart. There Pr is trivalent, with its 4f electrons held in the core, so their levels are left out of the gap. In trials with P alone, no chain of bonds joined the silica to the hafnia in 3 of 16 cells. The shift of such a cell is that of two separate faces with the oxide between them, and not of a bonded gate stack.", "check_against_measurements": "This method missed its check: for six elements, differences between mean shifts were 0.32 V off, where 0.25 was allowed and predicting no change gives 0.44. That supports a large change's direction, and not its size. The other quantities are unchecked. No measured shift was compared for P. No measured shift was compared for Pr.", "limits": "There is no silicon channel, gate metal or fixed charge, and the layer was put at the interface by hand. The potentials have no explicit long-range electrostatics. PET-MAD's energies favour large dipoles more than r²SCAN's do, so it probably exaggerates differences between layers. The slab's free faces can set its gap. The melt's height is fixed by an assumed volume for each oxide, which the added thickness mostly repeats.", "note": "This is one small glass. Its step scatters from glass to glass by 0.6 to 1.2 V, depending on the layer, so only the mean of many is a prediction. A state's shares are as our DFT code divides it among the atoms, and another division would give other shares.", "caution": "Some of these results are doubtful; see the notes after them.", "zero_of_the_shifts": "The blank only adds HfO₂ to HfO₂, which should shift nothing, yet its vacuum step lies 0.26 ± 0.05 V from that of the stack with no layer, for an unknown cause. So the zero of these shifts is unsure by about that much, and those from the blank were mostly more negative than the measured ones.", "threshold_shift_of_all_cells_V": {"mean": -0.484, "standard_error": 0.085, "cells": 127, "mean_from_the_stack_with_no_layer": -0.223}, "r2SCAN": {"vacuum_step_hafnia_less_silica_eV": -1.193, "slab_gap_eV": 4.04, "highest_filled_state_shares": {"O": 0.94, "Si": 0.02, "Hf": 0.0, "P": 0.0, "Pr": 0.03}, "lowest_empty_state_shares": {"O": 0.43, "Si": 0.0, "Hf": 0.53, "P": 0.0, "Pr": 0.03}, "threshold_shift_V": -0.4, "largest_force_left_eV_per_angstrom": 0.646, "dopants": {"P": {"effective_coordination_number": 3.96, "oxygen_bond_angstrom": 1.541, "share_of_its_oxygens_on_Si": 0.12, "share_of_its_oxygens_on_Hf": 0.25}, "Pr": {"effective_coordination_number": 5.51, "oxygen_bond_angstrom": 2.406, "share_of_its_oxygens_on_Si": 0.32, "share_of_its_oxygens_on_Hf": 0.54}}, "Si_O_Si_bridges": 43, "oxygens_on_one_Si": 10, "O_O_bonds": 0}, "structure_from_the_learned_potentials": {"cell_angstrom": [10.5, 10.5, 30.0], "elements": "O O O Si O O Si O O Si Si Si O O Si Si O Si O Si O Si Si Si O O Si O Si O O O Si Si O O Si O O Si O O Si O O O O O O O O O O Si O Si Si O O Si O O O O O O O O Si O O O O O O O Hf Hf Hf Hf Hf Hf O Hf O Hf O O O O Hf O Hf O O O Hf O O Hf O O O O O O Hf Hf O O O O Hf Hf O O O O O O O O O O Hf O O O O O Hf Hf Hf Hf O Hf O Hf O O O O O Hf O O O P O O O Pr Pr O O O O Pr O Pr O Pr O O P Pr", "tags": "1001000010000011101111011111001000101000010000101111001100011000011101012112222121111112122211222211221111112121212121112122212122112222121212211111111111111111111111", "positions_angstrom": [[0.789, 0.028, 12.713], [1.394, 6.51, 7.671], [8.62, 4.161, 5.414], [0.639, 6.727, 11.318], [8.257, 10.079, 8.953], [5.277, 7.773, 5.885], [3.845, 8.242, 6.453], [9.301, 0.424, 6.852], [4.963, 8.282, 10.43], [4.896, 7.31, 9.164], [1.675, 0.043, 9.039], [8.517, 4.153, 8.542], [9.757, 8.275, 7.585], [2.667, 0.768, 8.002], [8.17, 9.8, 10.53], [7.241, 2.251, 11.282], [6.413, 2.396, 12.622], [6.628, 7.547, 6.739], [4.338, 5.899, 9.719], [2.2, 0.525, 12.061], [4.04, 2.135, 10.167], [5.876, 8.253, 11.807], [4.367, 3.67, 6.456], [3.795, 8.562, 16.84], [9.719, 9.614, 10.928], [0.005, 5.229, 11.577], [8.958, 4.727, 11.433], [0.296, 7.879, 12.436], [2.022, 5.938, 6.288], [6.277, 7.185, 8.306], [5.61, 6.945, 12.696], [3.202, 4.806, 6.322], [3.911, 0.792, 6.992], [8.727, 9.536, 7.503], [6.514, 2.614, 9.849], [3.847, 7.892, 8.057], [10.111, 9.382, 12.478], [3.892, 2.138, 6.034], [4.679, 3.568, 8.046], [0.535, 7.675, 8.391], [0.061, 2.708, 6.582], [8.691, 3.102, 11.586], [7.195, 4.681, 6.084], [7.486, 8.92, 6.671], [1.434, 8.998, 8.635], [0.747, 5.16, 5.572], [9.17, 4.044, 14.384], [3.81, 9.864, 6.211], [0.101, 7.124, 9.85], [7.662, 0.678, 11.23], [7.543, 5.972, 14.966], [2.063, 2.17, 11.908], [7.202, 4.192, 7.622], [10.064, 4.243, 6.233], [7.377, 8.512, 11.092], [3.199, 5.389, 10.722], [5.148, 2.332, 8.974], [7.341, 6.294, 6.023], [0.371, 0.977, 8.838], [3.054, 3.09, 11.012], [2.276, 10.468, 10.55], [2.702, 7.331, 5.699], [9.688, 4.899, 7.684], [8.979, 2.593, 8.658], [5.714, 4.137, 5.606], [2.261, 6.554, 11.327], [2.312, 4.172, 10.017], [8.365, 4.966, 9.941], [9.943, 1.676, 7.706], [3.792, 4.321, 11.855], [5.21, 1.019, 7.987], [5.616, 9.543, 12.705], [9.865, 0.765, 24.586], [0.915, 4.307, 18.928], [6.383, 1.843, 20.301], [1.116, 3.158, 22.57], [2.868, 4.576, 23.052], [1.115, 1.913, 24.158], [8.121, 7.158, 24.161], [2.984, 0.763, 15.178], [6.368, 4.577, 23.051], [8.025, 2.932, 20.482], [4.867, 3.881, 18.693], [9.815, 5.575, 19.392], [1.055, 1.548, 18.88], [2.682, 0.349, 18.917], [9.912, 7.043, 20.79], [8.127, 8.407, 22.579], [9.35, 8.736, 16.506], [1.117, 5.686, 22.771], [9.868, 9.822, 23.064], [1.119, 8.407, 22.578], [1.161, 2.983, 20.392], [3.232, 0.219, 13.238], [9.871, 8.454, 24.541], [2.867, 8.456, 24.534], [8.117, 1.911, 24.156], [2.865, 3.208, 24.527], [5.1, 8.556, 15.897], [6.458, 5.39, 18.837], [9.866, 3.207, 24.532], [4.616, 0.437, 22.768], [2.838, 9.64, 20.808], [1.025, 9.548, 18.822], [6.317, 9.086, 20.868], [7.968, 6.833, 19.132], [8.213, 8.346, 20.491], [4.456, 8.302, 20.428], [4.619, 5.69, 22.763], [1.389, 1.779, 15.05], [6.364, 3.207, 24.522], [2.88, 4.206, 20.864], [2.865, 9.824, 23.061], [4.81, 2.84, 16.756], [2.872, 6.013, 24.58], [6.394, 4.378, 20.92], [8.119, 0.434, 22.772], [9.919, 4.302, 20.978], [3.088, 7.107, 16.819], [3.142, 1.747, 20.268], [2.866, 0.767, 24.583], [8.236, 4.261, 18.95], [1.114, 0.435, 22.773], [4.614, 3.164, 22.568], [6.366, 9.825, 23.06], [4.736, 1.711, 15.087], [6.368, 6.014, 24.579], [5.138, 6.632, 19.667], [8.123, 3.158, 22.57], [8.119, 5.687, 22.768], [9.884, 0.334, 19.188], [4.737, 2.961, 20.521], [4.615, 1.913, 24.152], [4.62, 7.16, 24.158], [9.867, 6.012, 24.584], [9.868, 4.573, 23.056], [4.042, 9.124, 18.42], [1.118, 7.159, 24.163], [0.637, 6.874, 18.501], [6.37, 8.456, 24.532], [8.307, 9.562, 18.954], [4.618, 8.412, 22.576], [6.364, 0.767, 24.581], [1.071, 8.176, 20.36], [2.722, 7.101, 20.372], [8.706, 1.561, 17.997], [6.128, 6.173, 17.124], [8.776, 5.504, 14.204], [6.802, 0.315, 16.758], [9.032, 9.89, 13.534], [6.841, 2.809, 16.902], [10.046, 1.977, 13.86], [6.532, 0.513, 13.933], [2.608, 9.542, 16.215], [9.904, 9.606, 20.928], [4.068, 4.425, 16.031], [9.711, 1.792, 20.564], [0.613, 7.75, 16.15], [9.972, 6.373, 14.576], [5.205, 6.169, 14.847], [3.473, 1.417, 17.367], [7.306, 8.398, 17.083], [8.478, 1.544, 15.479], [8.292, 5.589, 12.654], [7.726, 1.534, 16.812], [2.922, 5.556, 18.611]]}, "structure_after_r2SCAN": {"cell_angstrom": [10.5, 10.5, 30.0], "elements": "O O O Si O O Si O O Si Si Si O O Si Si O Si O Si O Si Si Si O O Si O Si O O O Si Si O O Si O O Si O O Si O O O O O O O O O O Si O Si Si O O Si O O O O O O O O Si O O O O O O O Hf Hf Hf Hf Hf Hf O Hf O Hf O O O O Hf O Hf O O O Hf O O Hf O O O O O O Hf Hf O O O O Hf Hf O O O O O O O O O O Hf O O O O O Hf Hf Hf Hf O Hf O Hf O O O O O Hf O O O P O O O Pr Pr O O O O Pr O Pr O Pr O O P Pr", "tags": "1001000010000011101111011111001000101000010000101111001100011000011101012112222121111112122211222211221111112121212121112122212122112222121212211111111111111111111111", "positions_angstrom": [[0.726, 0.06, 12.589], [1.394, 6.51, 7.671], [8.62, 4.161, 5.414], [0.644, 6.69, 11.299], [8.257, 10.079, 8.953], [5.277, 7.773, 5.885], [3.845, 8.242, 6.453], [9.301, 0.424, 6.852], [4.978, 8.254, 10.451], [4.896, 7.31, 9.164], [1.675, 0.043, 9.039], [8.517, 4.153, 8.542], [9.757, 8.275, 7.585], [2.667, 0.768, 8.002], [8.132, 9.726, 10.51], [7.244, 2.214, 11.254], [6.426, 2.395, 12.595], [6.628, 7.547, 6.739], [4.31, 5.887, 9.681], [2.207, 0.441, 12.022], [4.091, 2.121, 10.203], [5.922, 7.995, 11.8], [4.367, 3.67, 6.456], [3.792, 7.839, 16.633], [9.689, 9.585, 10.882], [0.031, 5.179, 11.541], [9.001, 4.627, 11.412], [0.28, 7.856, 12.398], [2.022, 5.938, 6.288], [6.277, 7.185, 8.306], [5.676, 6.536, 12.408], [3.202, 4.806, 6.322], [3.911, 0.792, 6.992], [8.727, 9.536, 7.503], [6.539, 2.598, 9.821], [3.847, 7.892, 8.057], [10.102, 9.357, 12.418], [3.892, 2.138, 6.034], [4.679, 3.568, 8.046], [0.535, 7.675, 8.391], [0.061, 2.708, 6.582], [8.735, 2.999, 11.545], [7.195, 4.681, 6.084], [7.486, 8.92, 6.671], [1.434, 8.998, 8.635], [0.747, 5.16, 5.572], [9.191, 3.954, 14.456], [3.81, 9.864, 6.211], [0.107, 7.096, 9.837], [7.545, 0.588, 11.224], [7.671, 6.027, 14.904], [2.22, 2.099, 12.03], [7.202, 4.192, 7.622], [10.064, 4.243, 6.233], [7.393, 8.412, 11.068], [3.231, 5.369, 10.743], [5.148, 2.332, 8.974], [7.341, 6.294, 6.023], [0.371, 0.977, 8.838], [3.13, 3.056, 11.092], [2.302, 10.47, 10.505], [2.702, 7.331, 5.699], [9.688, 4.899, 7.684], [8.979, 2.593, 8.658], [5.714, 4.137, 5.606], [2.264, 6.52, 11.335], [2.349, 4.112, 10.099], [8.359, 4.93, 9.957], [9.943, 1.676, 7.706], [3.849, 4.326, 11.906], [5.21, 1.019, 7.987], [5.697, 9.085, 12.939], [9.678, -0.123, 24.207], [0.731, 3.455, 18.557], [6.153, 1.028, 19.882], [0.928, 2.27, 22.191], [2.681, 3.688, 22.672], [0.928, 1.025, 23.779], [7.934, 6.27, 23.782], [2.986, 0.155, 15.022], [6.18, 3.689, 22.671], [7.886, 2.006, 20.041], [4.606, 3.21, 18.373], [9.647, 4.719, 19.043], [0.871, 0.652, 18.459], [2.565, -0.423, 18.603], [9.727, 6.158, 20.447], [7.94, 7.519, 22.199], [9.506, 8.844, 16.713], [0.93, 4.798, 22.392], [9.681, 8.934, 22.685], [0.932, 7.52, 22.198], [0.929, 2.085, 20.001], [3.203, -0.235, 13.054], [9.684, 7.566, 24.161], [2.68, 7.568, 24.155], [7.93, 1.023, 23.777], [2.678, 2.32, 24.147], [5.11, 7.697, 15.736], [6.318, 4.614, 18.465], [9.679, 2.319, 24.152], [4.429, -0.45, 22.388], [2.67, 8.822, 20.476], [1.022, 8.644, 18.459], [6.144, 8.262, 20.583], [7.855, 6.082, 18.649], [8.015, 7.501, 20.124], [4.311, 7.52, 20.085], [4.432, 4.802, 22.384], [1.462, 1.28, 15.013], [6.177, 2.319, 24.143], [2.674, 3.393, 20.506], [2.678, 8.936, 22.681], [4.581, 2.323, 16.464], [2.685, 5.125, 24.2], [6.203, 3.539, 20.538], [7.932, -0.454, 22.392], [9.729, 3.417, 20.602], [2.941, 6.478, 16.702], [2.922, 0.953, 19.956], [2.679, -0.12, 24.203], [8.068, 3.477, 18.619], [0.927, -0.452, 22.394], [4.427, 2.276, 22.188], [6.179, 8.937, 22.68], [4.695, 1.145, 14.84], [6.181, 5.126, 24.199], [5.024, 5.917, 19.223], [7.935, 2.27, 22.19], [7.932, 4.799, 22.388], [9.706, -0.653, 18.625], [4.556, 2.18, 20.153], [4.428, 1.026, 23.773], [4.433, 6.272, 23.778], [9.68, 5.124, 24.204], [9.681, 3.685, 22.676], [4.039, 8.474, 18.149], [0.931, 6.271, 23.783], [0.479, 6.074, 18.193], [6.182, 7.568, 24.152], [7.892, 8.822, 18.707], [4.431, 7.524, 22.196], [6.177, -0.121, 24.201], [0.906, 7.316, 20.037], [2.592, 6.294, 20.051], [8.355, 0.879, 17.941], [6.042, 5.216, 16.694], [8.874, 5.416, 14.186], [6.844, -0.349, 16.219], [9.022, 9.879, 13.472], [6.57, 2.124, 16.763], [10.104, 1.808, 13.96], [6.66, 0.338, 13.731], [2.657, 8.866, 15.954], [9.74, 8.71, 20.459], [3.847, 3.86, 15.631], [9.571, 0.896, 20.153], [0.673, 7.408, 16.277], [10.096, 6.261, 14.51], [5.216, 5.529, 14.527], [3.405, 0.764, 17.104], [7.35, 7.77, 16.689], [8.484, 1.316, 15.433], [8.352, 5.447, 12.667], [7.575, 0.959, 16.621], [2.716, 4.761, 18.342]]}, "notes_on_the_results": {"known_limit": "Where our DFT code holds a lanthanide's 4f shell in the core, it uses pslibrary's PAW files with an added f projector. That projector was set by agreement with VASP, so a repeat in VASP isn't wholly independent. "}, "run_times": ["melt and quench of 2 cells with the learned potential PET-MAD, 64 runs (166 atoms): 2,110 to 5,185 s each on 4 vCPUs (AMD EPYC, Intel Xeon).", "r²SCAN relaxation in our DFT code, 127 runs (166 atoms): 153 to 1,042 s each on 16 vCPUs (AMD EPYC, Intel Xeon).", "HSE06 single point in our DFT code, 4 runs (166 atoms): 473 to 722 s each on 16 vCPUs (AMD EPYC)."]}